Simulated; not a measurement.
{"formula": "Cr3C", "space_group": "Pnma", "property": "phonon spectrum", "method": {"name": "harmonic phonons by finite displacements in r²SCAN", "program": "The DFT code for the forces and phonopy 4.13 for the interpolation, with our own scripts for the force constants and sums", "known_error": "In our tests on crystals that r²SCAN makes magnetic metals, the highest optical frequency at Γ, without any longitudinal shift, was typically 4% from the measured one and at worst 19% (12 crystals), but it gave a stable ferromagnet (hcp Co) a large imaginary mode in two programs."}, "notes": ["Those differ slightly, which adds to the error of any difference between the runs, and can by itself fail a check.", "The force constants are from frozen waves at 10 distinct wavevectors, on a superlattice that is at least 13 Å across.", "The k-mesh stands for a supercell 45 Å across, and not the 48 or more that we aim at in a metal, to keep within our limits on one calculation's memory and time.", "The electrons are smeared by 0.15 eV, which weakens any anomaly that comes from the Fermi surface.", "The sums over the modes are given whether or not the crystal survives to each temperature, and leave out anharmonicity, thermal expansion, the electrons' part and the spins' part.", "The forces are those of its calculated ferrimagnetic order at 0 K.", "The k-points can move a metal's low modes far: in our tests a denser mesh raised one by half in one metal, and made a large imaginary one real in another.", "The spectrum is that of this magnetic state, and weak moments that the real metal lacks could hide an instability.", "An instability that the Fermi surface causes between the calculated wavevectors could be missed, as could a weak one to a uniform strain.", "The Debye temperature is that of a Debye spectrum with the same mean frequency, and can lie far from the usual one, which rests on the sound waves.", "The dispersion's lines are in the reciprocal axes of the conventional cell, and run from Γ up to the wave that doubles the primitive cell. A point with * is interpolated, which is least sure for the lowest branches, and can make a real mode imaginary.", "Wavevectors q are in the reciprocal axes of the conventional cell.", "The remaining notes are on the crystal's structure and ground state.", "r²SCAN puts the magnetic metals Cr, Fe and Co too low in energy beside many of their compounds, so one that has been made can seem unstable, most of all where that element is among its competing phases.", "r²SCAN can give a metal moments that are too large, or that the real one lacks, and can choose the wrong order."], "values": {"has_imaginary_modes": false, "highest_frequency_cm-1": 676, "optical_frequencies_at_gamma_cm-1": [172, 181, 188, 193, 196, 202, 203, 206, 221, 228, 239, 243, 244, 247, 251, 259, 259, 271, 271, 271, 274, 274, 279, 291, 298, 301, 303, 307, 310, 318, 320, 351, 370, 480, 482, 492, 497, 518, 520, 538, 541, 660, 666, 672, 672], "frequencies_at_zone_boundary_cm-1": {"q = (0, 1/2, 0)": [102, 102, 124, 124, 178, 178, 197, 197, 203, 203, 206, 206, 227, 227, 235, 235, 250, 250, 258, 258, 265, 265, 265, 265, 284, 284, 295, 295, 299, 299, 305, 305, 328, 328, 361, 361, 486, 486, 502, 502, 504, 504, 538, 538, 664, 664, 673, 673], "q = (0, 1/2, 1/2)": [136, 136, 158, 158, 174, 174, 181, 181, 198, 198, 217, 217, 218, 218, 221, 221, 228, 228, 240, 240, 263, 263, 265, 265, 273, 273, 295, 295, 306, 306, 307, 307, 338, 338, 353, 353, 482, 482, 503, 503, 522, 522, 527, 527, 664, 664, 672, 672], "q = (0, 0, 1/2)": [138, 138, 148, 148, 167, 167, 181, 181, 183, 183, 192, 192, 212, 212, 234, 234, 244, 244, 246, 246, 254, 254, 257, 257, 281, 281, 298, 298, 307, 307, 323, 323, 324, 324, 356, 356, 479, 479, 509, 509, 514, 514, 533, 533, 662, 662, 673, 673], "q = (1/2, 0, 0)": [142, 142, 154, 154, 189, 189, 196, 196, 204, 204, 218, 218, 221, 221, 233, 233, 244, 244, 252, 252, 252, 252, 277, 277, 282, 282, 291, 291, 312, 312, 319, 319, 326, 326, 350, 350, 491, 491, 507, 507, 512, 512, 530, 530, 665, 665, 673, 673], "q = (1/2, 0, 1/2)": [150, 150, 154, 154, 181, 181, 185, 185, 204, 204, 205, 205, 210, 210, 232, 232, 235, 235, 237, 237, 257, 257, 272, 272, 284, 284, 305, 305, 308, 308, 325, 325, 340, 340, 343, 343, 490, 490, 510, 510, 517, 517, 529, 529, 670, 670, 674, 674], "q = (1/2, 1/2, 0)": [155, 155, 155, 155, 174, 174, 174, 174, 227, 227, 227, 227, 232, 232, 232, 232, 245, 245, 245, 245, 267, 267, 267, 267, 281, 281, 281, 281, 322, 322, 322, 322, 332, 332, 332, 332, 496, 496, 496, 496, 520, 520, 520, 520, 670, 670, 670, 670], "q = (1/2, 1/2, 1/2)": [159, 159, 159, 159, 184, 184, 184, 184, 211, 211, 211, 211, 220, 220, 220, 220, 232, 232, 232, 232, 267, 267, 267, 267, 292, 292, 292, 292, 326, 326, 326, 326, 337, 337, 337, 337, 495, 495, 495, 495, 522, 522, 522, 522, 672, 672, 672, 672]}, "dispersion_cm-1": {"(ζ, 0, 0)": {"ζ = 0": [0, 0, 0, 172, 181, 188, 193, 196, 202, 203, 206, 221, 228, 239, 243, 244, 247, 251, 259, 259, 271, 271, 271, 274, 274, 279, 291, 298, 301, 303, 307, 310, 318, 320, 351, 370, 480, 482, 492, 497, 518, 520, 538, 541, 660, 666, 672, 672], "ζ = 1/4*": [81, 84, 123, 172, 184, 191, 193, 195, 197, 204, 216, 216, 219, 233, 237, 240, 248, 249, 250, 253, 260, 265, 271, 276, 276, 282, 296, 299, 304, 309, 315, 315, 326, 327, 338, 366, 484, 490, 494, 499, 516, 522, 532, 538, 661, 669, 670, 674], "ζ = 1/2": [142, 142, 154, 154, 189, 189, 196, 196, 204, 204, 218, 218, 221, 221, 233, 233, 244, 244, 252, 252, 252, 252, 277, 277, 282, 282, 291, 291, 312, 312, 319, 319, 326, 326, 350, 350, 491, 491, 507, 507, 512, 512, 530, 530, 665, 665, 673, 673]}, "(0, ζ, 0)": {"ζ = 0": [0, 0, 0, 172, 181, 188, 193, 196, 202, 203, 206, 221, 228, 239, 243, 244, 247, 251, 259, 259, 271, 271, 271, 274, 274, 279, 291, 298, 301, 303, 307, 310, 318, 320, 351, 370, 480, 482, 492, 497, 518, 520, 538, 541, 660, 666, 672, 672], "ζ = 1/4*": [53, 65, 96, 147, 163, 192, 198, 199, 205, 209, 211, 213, 220, 235, 242, 244, 246, 251, 255, 259, 262, 267, 269, 270, 278, 286, 291, 296, 299, 301, 302, 312, 322, 326, 354, 368, 481, 489, 493, 495, 514, 515, 538, 540, 661, 666, 673, 673], "ζ = 1/2": [102, 102, 124, 124, 178, 178, 197, 197, 203, 203, 206, 206, 227, 227, 235, 235, 250, 250, 258, 258, 265, 265, 265, 265, 284, 284, 295, 295, 299, 299, 305, 305, 328, 328, 361, 361, 486, 486, 502, 502, 504, 504, 538, 538, 664, 664, 673, 673]}, "(0, 0, ζ)": {"ζ = 0": [0, 0, 0, 172, 181, 188, 193, 196, 202, 203, 206, 221, 228, 239, 243, 244, 247, 251, 259, 259, 271, 271, 271, 274, 274, 279, 291, 298, 301, 303, 307, 310, 318, 320, 351, 370, 480, 482, 492, 497, 518, 520, 538, 541, 660, 666, 672, 672], "ζ = 1/4*": [75, 89, 91, 162, 172, 173, 185, 186, 188, 189, 216, 217, 221, 233, 233, 234, 240, 242, 255, 261, 261, 263, 269, 274, 281, 282, 284, 297, 300, 301, 310, 316, 326, 331, 355, 362, 478, 485, 489, 501, 517, 522, 533, 540, 660, 667, 671, 674], "ζ = 1/2": [138, 138, 148, 148, 167, 167, 181, 181, 183, 183, 192, 192, 212, 212, 234, 234, 244, 244, 246, 246, 254, 254, 257, 257, 281, 281, 298, 298, 307, 307, 323, 323, 324, 324, 356, 356, 479, 479, 509, 509, 514, 514, 533, 533, 662, 662, 673, 673]}}, "density_of_states": {"bin_width_cm-1": 40, "percent_of_modes": [0, 0, 1, 5, 11, 17, 16, 13, 10, 1, 0, 0, 11, 5, 0, 0, 8]}, "mean_frequency_cm-1": 324, "mean_frequency_by_element_cm-1": {"Cr": 257, "C": 525}, "debye_temperature_of_the_mean_frequency_K": 622, "widest_gap_cm-1": 119, "branch_groups": [{"branches": 36, "range_cm-1": [0, 370], "kinetic_energy_percent": {"Cr": 96}}, {"branches": 8, "range_cm-1": [477, 541], "kinetic_energy_percent": {"C": 86, "Cr": 14}}, {"branches": 4, "range_cm-1": [660, 676], "kinetic_energy_percent": {"C": 92}}], "zero_point_energy_meV_per_atom": 60.3, "vibrational_free_energy_meV_per_atom": {"50 K": 60, "100 K": 59, "200 K": 51, "298 K": 36, "600 K": -51, "1000 K": -221}, "vibrational_entropy_J_per_K_mol_atoms": {"50 K": 0.4, "100 K": 3.4, "200 K": 11.8, "298 K": 19.1, "600 K": 34.6, "1000 K": 46.8}, "isochoric_heat_capacity_J_per_K_mol_atoms": {"50 K": 1.6, "100 K": 7.8, "200 K": 16.3, "298 K": 20.1, "600 K": 23.5, "1000 K": 24.4}, "isochoric_specific_heat_at_298_K_J_per_g_K": 0.478, "mean_on_site_force_constant_N_per_m": {"Cr": 226, "C": 207}, "rms_displacement_along_one_axis_at_298_K_Å": {"Cr": 0.058, "C": 0.068}, "rms_displacement_along_one_axis_at_0_K_Å": {"Cr": 0.038, "C": 0.055}, "rms_displacement_by_axis_at_298_K_Å": {"Cr": {"a": 0.055, "b": 0.057, "c": 0.061}, "C": {"a": 0.06, "b": 0.069, "c": 0.074}}}, "structure": {"cell": {"a": 5.195, "b": 6.581, "c": 4.56}, "sites": [["Cr", "4c", 0.0272, 0.25, 0.1538], ["Cr", "8d", 0.1764, 0.0571, 0.6594], ["C", "4c", 0.3744, 0.25, 0.9326]], "relaxed_in": "r²SCAN", "starting_structure": "a calculated one from the Materials Project"}, "ground_state": {"method": "r²SCAN", "program": "dft", "energy_above_hull_meV_per_atom": 113, "magnetic_order": "ferrimagnetic"}, "notes_on_the_results": {"notes": ["The zone's boundary is listed only where a wave doubles the cell. The softest mode there has 94% of its kinetic energy on Cr, and moves the atoms mostly along c. Cr moves furthest."]}, "run_times": {"this_property": ["r²SCAN single point, 60 runs (spin-polarised): from 35 s (16 atoms, 512 k-points) to 16 min (32 atoms, 256 k-points) on 16 vCPUs, summing to 7.1 h.", "r²SCAN single point, 20 runs (64 atoms, 128 k-points, spin-polarised): 15 to 22 min each on 16 vCPUs (AMD EPYC), summing to 6.0 h.", "r²SCAN single point, 6 runs (64 atoms, 128 k-points, spin-polarised): 2.7 to 3.0 h each on 16 vCPUs (AMD EPYC), summing to 17 h.", "phonopy, phonon spectrum and thermal properties from given force constants (16 atoms): 2 s on 4 vCPUs (Intel Xeon).", "phonopy, phonon density of states from given force constants (16 atoms): 2 s on 4 vCPUs (Intel Xeon).", "phonopy, phonon dispersion from given force constants (16 atoms): 2 s on 4 vCPUs (Intel Xeon).", "Together these used 475 vCPU-hours."]}}